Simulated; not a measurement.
{"subject": "Diffusion of La in place of Hf, with one Hf vacancy, at charge -5, along the (-111) twin boundary of HfO2 (monoclinic)", "series": ["Vacancies, alone or with a guest, diffusing along the (-111) twin boundary of HfO2 (monoclinic), in which the moving element or its charge changes", "Diffusion of La in place of Hf, with one Hf vacancy, at charge -5, along grain boundaries of HfO2 (monoclinic), in which the boundary changes"], "method": "Plane-wave PAW r²SCAN, at a cutoff of 540 eV, with no spin–orbit coupling, zero-point energy, tunnelling or entropy. The periodic cell has 360 sites and one defect, 11.9 Å from its images. Its size is fixed, as are the atoms at its second boundary, 17.0 Å away on one side and 14.4 Å on the other side. The perfect crystal's cell has 240 sites, and meshes that are about as dense. A learned potential proposed the defect's forms and the hops between them, some of several atoms at once, within about 4.5 Å of the boundary. An optimiser of ours then relaxed on r²SCAN's forces the forms that might be lowest, and the forms and saddles of the lowest routes, aiming at 0.03 eV/Å, on 2 k-points and with a Gaussian smearing of 0.01 eV. Those runs had no spin. For some lesser hop it found only a path that stays under the route's top, and no saddle. Hops in which atoms pass from site to site in a ring round the cell were left out. Each relaxed hop was traced from end to end, in steps that move no atom by more than about 0.7 Å, so a short one may have no points but its ends and its top. No frequencies were calculated. Each energy is a single point on 2 k-points, with a search for lower electronic states, extrapolated from a smearing of 0.01 eV. In the hybrids that search is the program's lighter one. The other methods are such single points on r²SCAN's deciding structures, on 2 k-points, scaled to their own volume of HfO2: HSE06 (510 eV, lengths × 1), DD-PBE0 (510 eV, lengths × 1.001) and PBEsol (510 eV, lengths × 0.9974). Lengths, charges and moments are r²SCAN's. DD-PBE0 is a dielectric-dependent hybrid, whose share of exact exchange, 0.22, is one over r²SCAN's electronic permittivity of the host. The cell's charge is fixed, on a uniform background, with no correction for its images. Levels are means over the k-points, counted from the perfect crystal's valence edge. One with little share near the defect is the host's. The cell's charge bends the bands, and so shifts them by tenths of an eV or more. A route is a chain of hops that carries La on without end, at least partly along the named direction, and its migration barrier is its highest point over that defect's lowest form. A guest and its vacancy or extra atom travel together, within about half the cell's width, so routes on which they part are left out. The perfect crystal's search was also given the hops of a route that a separate search of ours had found. Of the host's atoms only Hf was sent from site to site, so forms and routes with antisites weren't sought, though any that turned up count. They could raise or lower the barrier. Each migration barrier counts from the lowest state in its own cell, so where the boundary binds the mover it can have a higher one than the crystal and still carry more.", "known_errors": "In random cases with a gap, a second search, twice as hard and on another potential, changed the easiest direction's value by 0.14 eV on average (10% of the mean value), and by over 0.1 eV in 2 of 12, and the other direction's by 0.05 eV on average (3% of the mean value), and by over 0.1 eV in 1 of 10. In tests, mostly of metals' grain boundaries, a new search in a cell of about twice the area changed the easiest direction's value by 0.15 eV on average (8% of the mean value), and by over 0.1 eV in 7 of 12, and the other direction's by 0.13 eV on average (6% of the mean value), and by over 0.1 eV in 3 of 11. One ordered boundary or interface at 0 K isn't a real one, which is more disordered and has many routes.", "lab_check": "This sort missed its lab check, of migration barriers in oxides. The mean error of r²SCAN was 2.69 eV for 6 measured activation energies, none in HfO₂ (75% of their size, with all of ours too low). Differences between movers in one oxide were off by 2.33 eV, or 166% of their measured size. A measured one can include the cost of forming the defect, which a migration barrier doesn't.", "clean_boundary": {"method": "r²SCAN", "crystal": "monoclinic", "disorientation_deg": 105.09, "energy_J_m2": 0.937, "excess_volume_A": -0.03, "work_of_separation_J_m2": 1.58, "roomiest_hole_radius_A": 2.1, "roomiest_hole_radius_in_the_bulk_A": 2.03, "repeat_in_coincidence_cells": 1, "found_by": "A search of 1,698 trials on interatomic potentials, ranked by the learned PET-MAD, varied the grains' slide, the boundary's number of atoms and its repeat, at the crystal's composition. r²SCAN relaxed the lowest candidates, and this is the lowest of those that ended soundly, or the simplest that ties with it.", "electron's_potential_in_the_upper_grain_over_the_lower_eV": 0.12}, "gap_of_the_perfect_crystal_eV": {"r²SCAN": 4.59, "HSE06": 5.68, "DD-PBE0": 6.15, "PBEsol": 4.0}, "doubts": ["Some of these results are doubtful; see the notes after them."], "in_the_perfect_crystal": [{"defect": "La in place of Hf, with one Hf vacancy", "searched": {"PET-MAD": {"starts": 73, "forms": 74, "paths": 133}, "r²SCAN": {"forms": 30, "paths": 19, "further_tops_looked_at": 5}}, "forms": [{"form": "A", "La": {"neighbours_A": {"O": [2.19, 2.29, 2.31, 2.46, 2.56, 2.76]}, "next_atom_beyond_those_A": 2.97, "Voronoi_volume_A3": 14.2, "from_the_nearest_Hf_site_A": 0.67, "Bader_charge_e": 2.16}, "emptiest_Hf_site_before_it_was_emptied": {"neighbours_A": {"O": [2.04, 2.05, 2.14, 2.14, 2.16, 2.24, 2.25]}, "next_atom_beyond_those_A": 3.31, "Voronoi_volume_A3": 9.2}, "nearest_atom_to_that_site_now_A": 2.14, "La_to_that_A": 2.68, "host_atoms_well_off_their_sites": 1, "levels": {"r²SCAN": {"highest_filled": {"eV": 0.51, "share_near_the_defect": 0.75}, "lowest_empty": {"eV": 4.63, "share_near_the_defect": 0.01}}, "HSE06": {"highest_filled": {"eV": 0.55, "share_near_the_defect": 0.76}, "lowest_empty": {"eV": 5.73, "share_near_the_defect": 0.01}}}, "over_the_lowest_form_eV": {"r²SCAN": 0.0}}, {"form": "B", "La": {"neighbours_A": {"O": [2.21, 2.27, 2.35, 2.36, 2.49, 2.54, 2.56]}, "next_atom_beyond_those_A": 3.34, "Voronoi_volume_A3": 12.9, "from_the_nearest_Hf_site_A": 0.25, "Bader_charge_e": 2.13}, "emptiest_Hf_site_before_it_was_emptied": {"neighbours_A": {"O": [2.04, 2.05, 2.14, 2.14, 2.16, 2.24, 2.25]}, "next_atom_beyond_those_A": 3.31, "Voronoi_volume_A3": 9.2}, "nearest_atom_to_that_site_now_A": 2.13, "La_to_that_A": 3.21, "levels": {"r²SCAN": {"highest_filled": {"eV": 0.47, "share_near_the_defect": 0.74}, "lowest_empty": {"eV": 4.63, "share_near_the_defect": 0.01}}}, "over_the_lowest_form_eV": {"r²SCAN": 0.73}}, {"form": "C", "La": {"neighbours_A": {"O": [2.26, 2.3, 2.3, 2.36, 2.44, 2.45, 2.51]}, "next_atom_beyond_those_A": 3.26, "Voronoi_volume_A3": 12.5, "from_the_nearest_Hf_site_A": 0.18, "Bader_charge_e": 2.13}, "emptiest_Hf_site_before_it_was_emptied": {"neighbours_A": {"O": [2.04, 2.05, 2.14, 2.14, 2.16, 2.24, 2.25]}, "next_atom_beyond_those_A": 3.31, "Voronoi_volume_A3": 9.2}, "nearest_atom_to_that_site_now_A": 2.17, "La_to_that_A": 3.24, "levels": {"r²SCAN": {"highest_filled": {"eV": 0.53, "share_near_the_defect": 0.72}, "lowest_empty": {"eV": 4.62, "share_near_the_defect": 0.02}}}, "over_the_lowest_form_eV": {"r²SCAN": 0.81}}, {"form": "D", "La": {"neighbours_A": {"O": [2.17, 2.24, 2.37, 2.42, 2.46, 2.48, 2.55]}, "next_atom_beyond_those_A": 3.34, "Voronoi_volume_A3": 12.6, "from_the_nearest_Hf_site_A": 0.2, "Bader_charge_e": 2.1}, "emptiest_Hf_site_before_it_was_emptied": {"neighbours_A": {"O": [2.04, 2.05, 2.14, 2.14, 2.16, 2.24, 2.25]}, "next_atom_beyond_those_A": 3.31, "Voronoi_volume_A3": 9.2}, "nearest_atom_to_that_site_now_A": 2.04, "La_to_that_A": 3.77, "levels": {"r²SCAN": {"highest_filled": {"eV": 0.87, "share_near_the_defect": 0.89}, "lowest_empty": {"eV": 4.63, "share_near_the_defect": 0.01}}}, "over_the_lowest_form_eV": {"r²SCAN": 0.89}}, {"form": "E", "La": {"neighbours_A": {"O": [2.25, 2.28, 2.35, 2.38, 2.5, 2.52, 2.55, 2.57]}, "next_atom_beyond_those_A": 3.39, "Voronoi_volume_A3": 11.9, "from_the_nearest_Hf_site_A": 0.22, "Bader_charge_e": 2.12}, "emptiest_Hf_site_before_it_was_emptied": {"neighbours_A": {"O": [2.04, 2.05, 2.14, 2.14, 2.16, 2.24, 2.25]}, "next_atom_beyond_those_A": 3.31, "Voronoi_volume_A3": 9.2}, "nearest_atom_to_that_site_now_A": 2.09, "La_to_that_A": 3.26, "host_atoms_well_off_their_sites": 2, "levels": {"r²SCAN": {"highest_filled": {"eV": 0.69, "share_near_the_defect": 0.68}, "lowest_empty": {"eV": 4.62, "share_near_the_defect": 0.01}}}, "over_the_lowest_form_eV": {"r²SCAN": 1.74}}], "main_hops": [{"hop": 1, "between_forms": ["B", "C"], "atoms_that_move_A": [["La", 3.03]], "La_at_the_top": {"neighbours_A": {"O": [2.2, 2.23, 2.24]}, "next_atom_beyond_those_A": 2.58, "Voronoi_volume_A3": 14.9, "Bader_charge_e": 2.11}, "levels": {"r²SCAN": {"highest_filled": {"eV": 0.4, "share_near_the_defect": 0.68}, "lowest_empty": {"eV": 4.62, "share_near_the_defect": 0.02}}}, "top_over_its_two_ends_eV": {"r²SCAN": [0.94, 0.86]}, "top_over_the_lowest_form_eV": {"r²SCAN": 1.67}}, {"hop": 2, "between_forms": ["E", "D"], "atoms_that_move_A": [["Hf", 2.62], ["O", 1.3], ["O", 1.08]], "Hf_at_the_top": {"neighbours_A": {"O": [1.92, 1.99, 2.08, 2.12]}, "next_atom_beyond_those_A": 2.44, "Voronoi_volume_A3": 11.3, "Bader_charge_e": 2.69}, "levels": {"r²SCAN": {"highest_filled": {"eV": 0.34, "share_near_the_defect": 0.82}, "lowest_empty": {"eV": 4.63, "share_near_the_defect": 0.04}}, "HSE06": {"highest_filled": {"eV": 0.35, "share_near_the_defect": 0.82}, "lowest_empty": {"eV": 5.73, "share_near_the_defect": 0.04}}}, "top_over_its_two_ends_eV": {"r²SCAN": [1.3, 2.15]}, "top_over_the_lowest_form_eV": {"r²SCAN": 3.04}}], "lowest_route_in_any_direction": {"hops_in_a_repeat": 12, "repeat_A": 5.29, "highest_hop": 2, "migration_barrier_eV": {"r²SCAN": 3.04, "HSE06": 2.99, "DD-PBE0": 2.97, "PBEsol": 2.88}}}], "at_the_boundary": [{"defect": "La in place of Hf, with one Hf vacancy", "searched": {"PET-MAD": {"starts": 292, "forms": 359, "paths": 303}, "r²SCAN": {"forms": 73, "paths": 49, "further_tops_looked_at": 19}}, "forms": [{"form": "A", "La": {"height_A": 0.93, "neighbours_A": {"O": [2.31, 2.36, 2.4, 2.43, 2.45, 2.47, 2.61]}, "next_atom_beyond_those_A": 3.1, "Voronoi_volume_A3": 13.1, "from_the_nearest_Hf_site_A": 0.65, "Bader_charge_e": 2.15}, "emptiest_Hf_site_before_it_was_emptied": {"height_A": 0.8, "neighbours_A": {"O": [2.08, 2.08, 2.12, 2.16, 2.18, 2.2, 2.3]}, "next_atom_beyond_those_A": 3.34, "Voronoi_volume_A3": 9.4}, "nearest_atom_to_that_site_now_A": 2.05, "La_to_that_A": 6.73, "host_atoms_well_off_their_sites": 1, "levels": {"r²SCAN": {"highest_filled": {"eV": 0.9, "share_near_the_defect": 0.26}, "lowest_empty": {"eV": 4.21, "share_near_the_defect": 0.0}}, "HSE06": {"highest_filled": {"eV": 0.97, "share_near_the_defect": 0.28}, "lowest_empty": {"eV": 5.28, "share_near_the_defect": 0.0}}}, "over_the_lowest_form_eV": {"r²SCAN": 0.0}}, {"form": "B", "La": {"height_A": 0.95, "neighbours_A": {"O": [2.32, 2.36, 2.39, 2.45, 2.46, 2.46, 2.59]}, "next_atom_beyond_those_A": 3.06, "Voronoi_volume_A3": 13.1, "from_the_nearest_Hf_site_A": 0.67, "Bader_charge_e": 2.15}, "emptiest_Hf_site_before_it_was_emptied": {"height_A": 0.8, "neighbours_A": {"O": [2.08, 2.08, 2.12, 2.16, 2.18, 2.2, 2.3]}, "next_atom_beyond_those_A": 3.34, "Voronoi_volume_A3": 9.4}, "nearest_atom_to_that_site_now_A": 2.05, "La_to_that_A": 6.71, "host_atoms_well_off_their_sites": 2, "levels": {"r²SCAN": {"highest_filled": {"eV": 0.89, "share_near_the_defect": 0.27}, "lowest_empty": {"eV": 4.2, "share_near_the_defect": 0.0}}, "HSE06": {"highest_filled": {"eV": 0.97, "share_near_the_defect": 0.28}, "lowest_empty": {"eV": 5.28, "share_near_the_defect": 0.0}}}, "over_the_lowest_form_eV": {"r²SCAN": 0.02}}, {"form": "C", "La": {"height_A": 1.01, "neighbours_A": {"O": [2.29, 2.41, 2.43, 2.45, 2.45, 2.51, 2.63]}, "next_atom_beyond_those_A": 3.17, "Voronoi_volume_A3": 14.0, "from_the_nearest_Hf_site_A": 0.33, "Bader_charge_e": 2.16}, "emptiest_Hf_site_before_it_was_emptied": {"height_A": 0.8, "neighbours_A": {"O": [2.08, 2.08, 2.12, 2.16, 2.18, 2.2, 2.3]}, "next_atom_beyond_those_A": 3.34, "Voronoi_volume_A3": 9.4}, "nearest_atom_to_that_site_now_A": 2.01, "La_to_that_A": 3.18, "host_atoms_well_off_their_sites": 2, "levels": {"r²SCAN": {"highest_filled": {"eV": 1.0, "share_near_the_defect": 0.74}, "lowest_empty": {"eV": 4.2, "share_near_the_defect": 0.0}}}, "over_the_lowest_form_eV": {"r²SCAN": 0.3}}, {"form": "D", "La": {"height_A": 0.99, "neighbours_A": {"O": [2.28, 2.28, 2.34, 2.51, 2.51, 2.51, 2.59]}, "next_atom_beyond_those_A": 3.18, "Voronoi_volume_A3": 13.6, "from_the_nearest_Hf_site_A": 0.64, "Bader_charge_e": 2.14}, "emptiest_Hf_site_before_it_was_emptied": {"height_A": 1.01, "neighbours_A": {"O": [2.1, 2.11, 2.13, 2.18, 2.18, 2.2, 2.21]}, "next_atom_beyond_those_A": 3.26, "Voronoi_volume_A3": 9.7}, "nearest_atom_to_that_site_now_A": 2.31, "La_to_that_A": 3.22, "host_atoms_well_off_their_sites": 1, "levels": {"r²SCAN": {"highest_filled": {"eV": 0.81, "share_near_the_defect": 0.47}, "lowest_empty": {"eV": 4.2, "share_near_the_defect": 0.0}}}, "over_the_lowest_form_eV": {"r²SCAN": 0.32}}, {"form": "E", "La": {"height_A": 0.84, "neighbours_A": {"O": [2.36, 2.41, 2.42, 2.45, 2.47, 2.47, 2.53]}, "next_atom_beyond_those_A": 3.23, "Voronoi_volume_A3": 14.5, "from_the_nearest_Hf_site_A": 0.4, "Bader_charge_e": 2.17}, "emptiest_Hf_site_before_it_was_emptied": {"height_A": 1.01, "neighbours_A": {"O": [2.1, 2.11, 2.13, 2.18, 2.18, 2.2, 2.21]}, "next_atom_beyond_those_A": 3.26, "Voronoi_volume_A3": 9.7}, "nearest_atom_to_that_site_now_A": 2.21, "La_to_that_A": 3.55, "host_atoms_well_off_their_sites": 2, "levels": {"r²SCAN": {"highest_filled": {"eV": 0.82, "share_near_the_defect": 0.57}, "lowest_empty": {"eV": 4.21, "share_near_the_defect": 0.0}}}, "over_the_lowest_form_eV": {"r²SCAN": 0.54}}, {"form": "F", "La": {"height_A": 0.94, "neighbours_A": {"O": [2.28, 2.34, 2.35, 2.38, 2.43, 2.48, 2.57]}, "next_atom_beyond_those_A": 3.31, "Voronoi_volume_A3": 13.3, "from_the_nearest_Hf_site_A": 0.13, "Bader_charge_e": 2.14}, "emptiest_Hf_site_before_it_was_emptied": {"height_A": 0.63, "neighbours_A": {"O": [2.02, 2.08, 2.12, 2.17, 2.18, 2.24, 2.26]}, "next_atom_beyond_those_A": 3.33, "Voronoi_volume_A3": 9.5}, "nearest_atom_to_that_site_now_A": 2.1, "La_to_that_A": 3.78, "levels": {"r²SCAN": {"highest_filled": {"eV": 0.96, "share_near_the_defect": 0.74}, "lowest_empty": {"eV": 4.23, "share_near_the_defect": 0.0}}}, "over_the_lowest_form_eV": {"r²SCAN": 2.24}}, {"form": "G", "La": {"height_A": 0.84, "neighbours_A": {"O": [2.24, 2.33, 2.37, 2.44, 2.51, 2.53, 2.55]}, "next_atom_beyond_those_A": 2.96, "Voronoi_volume_A3": 13.2, "from_the_nearest_Hf_site_A": 0.25, "Bader_charge_e": 2.13}, "emptiest_Hf_site_before_it_was_emptied": {"height_A": 0.63, "neighbours_A": {"O": [2.02, 2.08, 2.12, 2.17, 2.18, 2.24, 2.26]}, "next_atom_beyond_those_A": 3.33, "Voronoi_volume_A3": 9.5}, "nearest_atom_to_that_site_now_A": 2.08, "La_to_that_A": 3.24, "levels": {"r²SCAN": {"highest_filled": {"eV": 1.25, "share_near_the_defect": 0.76}, "lowest_empty": {"eV": 4.23, "share_near_the_defect": 0.0}}}, "over_the_lowest_form_eV": {"r²SCAN": 2.47}}, {"form": "H", "La": {"height_A": 0.95, "neighbours_A": {"O": [2.21, 2.34, 2.37, 2.45, 2.48, 2.48, 2.53, 2.57]}, "next_atom_beyond_those_A": 3.35, "Voronoi_volume_A3": 12.3, "from_the_nearest_Hf_site_A": 0.09, "Bader_charge_e": 2.09}, "emptiest_Hf_site_before_it_was_emptied": {"height_A": 2.45, "neighbours_A": {"O": [2.03, 2.07, 2.09, 2.11, 2.15, 2.2]}, "next_atom_beyond_those_A": 2.75, "Voronoi_volume_A3": 9.8}, "nearest_atom_to_that_site_now_A": 2.19, "La_to_that_A": 4.26, "host_atoms_well_off_their_sites": 1, "levels": {"r²SCAN": {"highest_filled": {"eV": 1.56, "share_near_the_defect": 0.92}, "lowest_empty": {"eV": 4.25, "share_near_the_defect": 0.0}}}, "over_the_lowest_form_eV": {"r²SCAN": 2.71}}, {"form": "I", "La": {"height_A": 0.47, "neighbours_A": {"O": [2.33, 2.35, 2.35, 2.36, 2.39, 2.4, 2.55]}, "next_atom_beyond_those_A": 3.37, "Voronoi_volume_A3": 13.5, "from_the_nearest_Hf_site_A": 0.2, "Bader_charge_e": 2.15}, "emptiest_Hf_site_before_it_was_emptied": {"height_A": 2.45, "neighbours_A": {"O": [2.03, 2.07, 2.09, 2.11, 2.15, 2.2]}, "next_atom_beyond_those_A": 2.75, "Voronoi_volume_A3": 9.8}, "nearest_atom_to_that_site_now_A": 1.43, "La_to_that_A": 3.39, "host_atoms_well_off_their_sites": 4, "levels": {"r²SCAN": {"highest_filled": {"eV": 1.12, "share_near_the_defect": 0.77}, "lowest_empty": {"eV": 4.3, "share_near_the_defect": 0.0}}}, "over_the_lowest_form_eV": {"r²SCAN": 2.88}}, {"form": "J", "La": {"height_A": 0.68, "neighbours_A": {"O": [2.27, 2.34, 2.35, 2.36, 2.37, 2.45, 2.46]}, "next_atom_beyond_those_A": 3.4, "Voronoi_volume_A3": 12.7, "from_the_nearest_Hf_site_A": 0.1, "Bader_charge_e": 2.13}, "emptiest_Hf_site_before_it_was_emptied": {"height_A": 2.56, "neighbours_A": {"O": [2.03, 2.05, 2.16, 2.18, 2.19, 2.2, 2.25]}, "next_atom_beyond_those_A": 3.26, "Voronoi_volume_A3": 9.3}, "nearest_atom_to_that_site_now_A": 2.05, "La_to_that_A": 5.31, "levels": {"r²SCAN": {"highest_filled": {"eV": 0.98, "share_near_the_defect": 0.6}, "lowest_empty": {"eV": 4.28, "share_near_the_defect": 0.0}}}, "over_the_lowest_form_eV": {"r²SCAN": 2.98}}], "main_hops": [{"hop": 1, "between_forms": ["D", "C"], "atoms_that_move_A": [["La", 2.9], ["O", 0.87]], "La_at_the_top": {"height_A": 1.12, "neighbours_A": {"O": [2.14, 2.16, 2.32]}, "next_atom_beyond_those_A": 2.64, "Voronoi_volume_A3": 16.2, "Bader_charge_e": 2.15}, "levels": {"r²SCAN": {"highest_filled": {"eV": 0.78, "share_near_the_defect": 0.47}, "lowest_empty": {"eV": 4.2, "share_near_the_defect": 0.0}}}, "top_over_its_two_ends_eV": {"r²SCAN": [1.78, 1.8]}, "top_over_the_lowest_form_eV": {"r²SCAN": 2.1}}, {"hop": 2, "between_forms": ["F", "E"], "atoms_that_move_A": [["La", 3.44], ["O", 1.13]], "La_at_the_top": {"height_A": 1.1, "neighbours_A": {"O": [2.19, 2.34, 2.37, 2.39, 2.53, 2.72]}, "next_atom_beyond_those_A": 3.02, "Voronoi_volume_A3": 14.7, "Bader_charge_e": 2.18}, "levels": {"r²SCAN": {"highest_filled": {"eV": 0.88, "share_near_the_defect": 0.67}, "lowest_empty": {"eV": 4.23, "share_near_the_defect": 0.0}}}, "top_over_its_two_ends_eV": {"r²SCAN": [0.78, 2.48]}, "top_over_the_lowest_form_eV": {"r²SCAN": 3.02}}, {"hop": 3, "between_forms": ["G", "H"], "atoms_that_move_A": [["Hf", 3.03], ["O", 1.8]], "Hf_at_the_top": {"height_A": 0.49, "neighbours_A": {"O": [1.99, 2.0, 2.02, 2.03, 2.39]}, "next_atom_beyond_those_A": 2.96, "Voronoi_volume_A3": 11.2, "Bader_charge_e": 2.63}, "levels": {"r²SCAN": {"highest_filled": {"eV": 0.94, "share_near_the_defect": 0.8}, "lowest_empty": {"eV": 4.25, "share_near_the_defect": 0.0}}, "HSE06": {"highest_filled": {"eV": 1.0, "share_near_the_defect": 0.8}, "lowest_empty": {"eV": 5.32, "share_near_the_defect": 0.0}}}, "top_over_its_two_ends_eV": {"r²SCAN": [1.29, 1.05]}, "top_over_the_lowest_form_eV": {"r²SCAN": 3.76}}, {"hop": 4, "between_forms": ["one that isn't listed", "E"], "atoms_that_move_A": [["Hf", 1.95], ["O", 1.35], ["O", 0.96], ["O", 0.83]], "Hf_at_the_top": {"height_A": 1.62, "neighbours_A": {"O": [1.89, 1.91, 1.93, 2.22]}, "next_atom_beyond_those_A": 2.65, "Voronoi_volume_A3": 12.4, "Bader_charge_e": 2.61}, "levels": {"r²SCAN": {"highest_filled": {"eV": 0.83, "share_near_the_defect": 0.43}, "lowest_empty": {"eV": 4.24, "share_near_the_defect": 0.0}}}, "top_over_the_lowest_form_eV": {"r²SCAN": 3.87}}, {"hop": 5, "between_forms": ["J", "one that isn't listed"], "atoms_that_move_A": [["Hf", 3.67], ["O", 1.47]], "Hf_at_the_top": {"height_A": 0.06, "neighbours_A": {"O": [1.93, 2.04, 2.1, 2.2, 2.22, 2.24]}, "next_atom_beyond_those_A": 3.07, "Voronoi_volume_A3": 10.2, "Bader_charge_e": 2.71}, "levels": {"r²SCAN": {"highest_filled": {"eV": 1.02, "share_near_the_defect": 0.77}, "lowest_empty": {"eV": 4.27, "share_near_the_defect": 0.0}}, "HSE06": {"highest_filled": {"eV": 1.07, "share_near_the_defect": 0.77}, "lowest_empty": {"eV": 5.32, "share_near_the_defect": 0.0}}}, "top_over_the_lowest_form_eV": {"r²SCAN": 3.91}}, {"hop": 6, "between_forms": ["J", "I"], "atoms_that_move_A": [["Hf", 2.15], ["O", 1.51], ["O", 1.37]], "Hf_at_the_top": {"height_A": 2.04, "neighbours_A": {"O": [1.95, 1.97, 2.0, 2.06]}, "next_atom_beyond_those_A": 2.77, "Voronoi_volume_A3": 11.2, "Bader_charge_e": 2.6}, "levels": {"r²SCAN": {"highest_filled": {"eV": 1.02, "share_near_the_defect": 0.85}, "lowest_empty": {"eV": 4.29, "share_near_the_defect": 0.0}}, "HSE06": {"highest_filled": {"eV": 1.08, "share_near_the_defect": 0.84}, "lowest_empty": {"eV": 5.37, "share_near_the_defect": 0.0}}}, "top_over_its_two_ends_eV": {"r²SCAN": [0.96, 1.05]}, "top_over_the_lowest_form_eV": {"r²SCAN": 3.93}}], "lowest_route_along_[101]": {"hops_in_a_repeat": 21, "repeat_A": {"[101]": 6.73, "normal to [101]": 0.0}, "highest_hop": 3, "migration_barrier_eV": {"r²SCAN": 3.76, "HSE06": 3.8, "DD-PBE0": 3.77, "PBEsol": 3.59}}, "lowest_route_along_the_normal_to_[101]": {"hops_in_a_repeat": 20, "repeat_A": {"[101]": 3.22, "normal to [101]": 6.53}, "highest_hop": 6, "migration_barrier_eV": {"r²SCAN": 3.93, "HSE06": 3.94, "DD-PBE0": 3.92, "PBEsol": 3.78}}}], "result": {"in the perfect crystal": {"migration_barrier_eV": {"r²SCAN": 3.04, "HSE06": 2.99, "DD-PBE0": 2.97, "PBEsol": 2.88}}, "along [101]": {"migration_barrier_eV": {"r²SCAN": 3.76, "HSE06": 3.8, "DD-PBE0": 3.77, "PBEsol": 3.59}}, "along the normal to [101]": {"migration_barrier_eV": {"r²SCAN": 3.93, "HSE06": 3.94, "DD-PBE0": 3.92, "PBEsol": 3.78}}, "easiest_direction_less_the_perfect_crystal_eV": {"r²SCAN": 0.72, "HSE06": 0.81, "DD-PBE0": 0.8, "PBEsol": 0.72}, "agreement": "The methods agree on the sign. In r²SCAN, HSE06, DD-PBE0 and PBEsol the migration barrier is higher along the boundary. They span 0.09 eV, or 11% of the largest. A charged cell gives no segregation energy, so this doesn't say whether the boundary carries more or less than the crystal. A barrier can be higher only because the defect is bound.", "log10_rates": {"about": "The common logarithm of (kT/h) exp(−E/kT), per second, with that migration barrier as E. The prefactor is assumed, and entropies and correlation are left out, so it may be off by a few powers of ten. It's for a defect that is already there.", "at_400_C": {"easiest direction": {"r²SCAN": -15.0, "HSE06": -15.3, "DD-PBE0": -15.1, "PBEsol": -13.7, "spread": 1.6}, "perfect crystal": {"r²SCAN": -9.6, "HSE06": -9.2, "DD-PBE0": -9.1, "PBEsol": -8.4, "spread": 1.2}}, "at_1000_C": {"easiest direction": {"r²SCAN": -1.5, "HSE06": -1.6, "DD-PBE0": -1.5, "PBEsol": -0.8, "spread": 0.8}, "perfect crystal": {"r²SCAN": 1.4, "HSE06": 1.6, "DD-PBE0": 1.7, "PBEsol": 2.0, "spread": 0.6}}}}, "structures": {"of": "La in place of Hf, with one Hf vacancy, at the boundary, relaxed in r²SCAN", "cell_A": [[10.2331, -6.5272, 0.0], [9.9524, 6.5272, 0.0], [3.0351, 1.2752, 31.4417]], "boundary_at_z_A": 15.72, "symbols": "O O O O O O O O O O O O O O O O O O O O O O O O O O O O O O O O O Hf Hf Hf Hf Hf Hf Hf Hf Hf Hf Hf Hf Hf Hf Hf O O O O O O O O O O O O O O O O O O O O O O O O O O O O O O O O O O O O O O O O O O O O O O O O O O O O O O O O O O O O O O O O O O O O O O O O O O O O O O O O O O O O O O O O O O O O O O O O O O O O O O O O O O O O O O O O O O O O O O O O O O O O O O O O O O O O O O O O O O O O O O O O O O O O O O O O O O O O O O O O O O O O O O O O O O O O O O O O O O O O O O O O O O O O O O O O O O O O O O O O O O O O O O O Hf Hf Hf Hf Hf Hf Hf Hf Hf Hf Hf Hf Hf Hf Hf Hf Hf Hf Hf Hf Hf Hf Hf Hf Hf Hf Hf Hf Hf Hf Hf Hf Hf Hf Hf Hf Hf Hf Hf Hf Hf Hf Hf Hf Hf Hf Hf Hf Hf Hf Hf Hf Hf Hf Hf Hf Hf Hf Hf Hf Hf Hf Hf Hf Hf Hf Hf Hf Hf Hf Hf Hf Hf Hf Hf Hf Hf Hf Hf Hf Hf Hf Hf Hf Hf Hf Hf Hf Hf Hf Hf Hf Hf Hf Hf Hf Hf Hf Hf Hf Hf Hf Hf La", "lowest_form_A": [[1.64, 0.7, 0.04], [6.51, 3.79, 0.26], [9.49, 5.94, 0.46], [11.15, 6.3, 28.29], [6.61, 3.23, 28.53], [6.54, 7.48, 28.91], [9.45, 7.44, 29.64], [9.53, 3.21, 29.77], [4.9, 4.57, 30.09], [7.65, 5.57, 30.31], [7.56, 2.6, 31.12], [8.37, 0.7, 0.04], [13.23, 3.79, 0.26], [16.22, 5.94, 0.46], [17.88, 6.3, 28.29], [13.34, 3.23, 28.53], [13.27, 7.48, 28.91], [16.18, 7.44, 29.64], [16.26, 3.21, 29.77], [11.63, 4.57, 30.09], [14.38, 5.57, 30.31], [14.29, 2.6, 31.12], [15.1, 0.7, 0.04], [19.96, 3.79, 0.26], [22.94, 5.94, 0.46], [24.6, 6.3, 28.29], [20.07, 3.23, 28.53], [20.0, 7.48, 28.91], [22.9, 7.44, 29.64], [22.98, 3.21, 29.77], [18.35, 4.57, 30.09], [21.11, 5.57, 30.31], [21.02, 2.6, 31.12], [6.44, 1.58, 0.52], [6.33, 5.41, 28.83], [8.05, 1.82, 29.11], [4.75, 2.41, 29.32], [9.6, 5.37, 29.49], [13.17, 1.58, 0.52], [13.06, 5.41, 28.83], [14.78, 1.82, 29.11], [11.48, 2.41, 29.32], [16.33, 5.37, 29.49], [19.9, 1.58, 0.52], [19.79, 5.41, 28.83], [21.51, 1.82, 29.11], [18.21, 2.41, 29.32], [23.06, 5.37, 29.49], [3.47, 3.57, 1.22], [6.69, 5.9, 1.57], [8.0, 2.42, 1.82], [5.21, 1.61, 2.14], [4.47, 5.57, 2.78], [8.43, 4.73, 3.16], [3.01, 1.31, 3.4], [6.25, 3.61, 3.82], [6.9, 1.16, 4.29], [3.44, 3.46, 4.7], [7.95, 6.54, 4.88], [5.12, 5.76, 5.28], [7.97, 3.13, 5.95], [5.18, 2.3, 6.31], [9.68, 5.42, 6.53], [3.0, 1.18, 6.95], [6.86, 5.26, 7.38], [6.92, 1.04, 7.84], [4.69, 4.14, 8.04], [8.6, 3.34, 8.43], [4.72, 0.71, 9.09], [5.15, 6.41, 9.46], [6.42, 3.0, 9.68], [9.69, 5.29, 10.09], [3.63, 2.83, 10.53], [6.87, 5.15, 10.99], [8.17, 1.7, 11.19], [5.37, 0.88, 11.58], [4.66, 4.86, 12.24], [8.64, 3.98, 12.59], [3.19, 0.56, 12.82], [6.45, 2.86, 13.14], [7.08, 0.45, 13.85], [3.55, 2.72, 14.04], [8.19, 5.84, 14.22], [5.34, 5.06, 14.72], [5.36, 2.06, 15.56], [8.04, 3.0, 15.44], [10.12, 4.58, 16.03], [6.13, 7.08, 16.13], [10.24, 7.04, 17.12], [6.4, 4.55, 17.34], [8.74, 1.64, 17.63], [4.72, 2.54, 17.94], [8.64, 4.83, 18.64], [4.77, 5.61, 18.99], [6.92, 2.65, 19.18], [6.88, 6.89, 19.36], [2.99, 2.79, 20.26], [9.68, 7.02, 20.42], [5.23, 3.87, 20.75], [7.95, 4.85, 21.11], [11.84, 7.27, 21.69], [4.7, 1.57, 22.12], [10.14, 5.04, 22.34], [6.88, 2.73, 22.72], [6.19, 5.16, 23.26], [9.67, 2.86, 23.6], [8.38, 6.29, 23.82], [11.16, 7.16, 24.18], [5.1, 3.11, 24.86], [7.91, 3.94, 25.23], [6.62, 7.41, 25.44], [10.1, 5.1, 25.77], [9.4, 7.52, 26.37], [6.16, 5.23, 26.68], [8.36, 2.14, 26.99], [4.42, 3.0, 27.37], [8.38, 5.28, 27.9], [10.2, 3.57, 1.22], [13.42, 5.9, 1.57], [14.73, 2.42, 1.82], [11.94, 1.61, 2.14], [11.2, 5.57, 2.78], [15.16, 4.73, 3.16], [9.74, 1.31, 3.41], [12.98, 3.61, 3.81], [13.63, 1.16, 4.29], [10.16, 3.46, 4.7], [14.68, 6.54, 4.88], [11.86, 5.76, 5.27], [14.71, 3.13, 5.94], [11.91, 2.3, 6.31], [16.41, 5.42, 6.53], [9.72, 1.18, 6.95], [13.6, 5.26, 7.38], [13.65, 1.04, 7.84], [11.42, 4.14, 8.03], [15.34, 3.33, 8.42], [11.45, 0.71, 9.08], [11.88, 6.4, 9.44], [13.15, 3.0, 9.66], [16.42, 5.29, 10.05], [10.35, 2.85, 10.52], [13.6, 5.15, 10.96], [14.89, 1.73, 11.19], [12.09, 0.91, 11.57], [11.42, 4.87, 12.23], [15.34, 4.05, 12.57], [9.89, 0.6, 12.77], [13.14, 2.89, 13.14], [13.84, 0.47, 13.84], [10.35, 2.81, 14.05], [14.91, 5.77, 14.44], [12.11, 5.14, 14.71], [12.05, 1.88, 15.63], [14.76, 2.79, 15.36], [16.75, 4.66, 16.05], [13.35, 6.93, 16.3], [16.58, 6.95, 17.02], [13.32, 4.57, 17.29], [15.5, 2.44, 17.78], [11.41, 2.62, 17.93], [15.36, 5.11, 18.58], [11.51, 5.68, 18.89], [13.57, 2.73, 19.27], [13.59, 6.93, 19.51], [9.7, 2.8, 20.19], [16.4, 7.04, 20.47], [11.89, 3.96, 20.74], [14.69, 4.81, 21.07], [18.58, 7.27, 21.72], [11.43, 1.6, 22.09], [16.87, 5.04, 22.3], [13.6, 2.74, 22.7], [12.93, 5.16, 23.25], [16.4, 2.86, 23.58], [15.12, 6.27, 23.83], [17.91, 7.16, 24.2], [11.83, 3.12, 24.86], [14.65, 3.93, 25.22], [13.35, 7.4, 25.44], [16.84, 5.09, 25.77], [16.13, 7.51, 26.37], [12.89, 5.22, 26.68], [15.09, 2.13, 26.99], [11.15, 3.0, 27.37], [15.1, 5.27, 27.91], [16.93, 3.57, 1.22], [20.15, 5.9, 1.57], [21.46, 2.42, 1.82], [18.67, 1.61, 2.14], [17.93, 5.57, 2.78], [21.88, 4.73, 3.16], [16.46, 1.31, 3.4], [19.71, 3.61, 3.81], [20.36, 1.16, 4.29], [16.9, 3.46, 4.7], [21.41, 6.54, 4.88], [18.58, 5.76, 5.28], [21.44, 3.13, 5.95], [18.64, 2.3, 6.31], [23.14, 5.42, 6.53], [16.45, 1.18, 6.94], [20.32, 5.26, 7.38], [20.37, 1.04, 7.83], [18.15, 4.13, 8.03], [22.07, 3.33, 8.42], [18.17, 0.71, 9.07], [18.61, 6.41, 9.45], [19.88, 3.0, 9.66], [23.15, 5.29, 10.07], [17.08, 2.85, 10.54], [20.33, 5.15, 10.97], [21.63, 1.7, 11.16], [18.81, 0.91, 11.54], [18.1, 4.9, 12.21], [22.09, 3.98, 12.54], [16.61, 0.6, 12.81], [19.88, 2.9, 13.11], [20.56, 0.46, 13.73], [16.99, 2.76, 14.07], [21.63, 5.8, 14.18], [18.77, 4.96, 14.7], [18.8, 1.85, 15.57], [21.57, 2.58, 15.35], [23.49, 4.55, 16.01], [19.39, 7.32, 15.37], [23.78, 7.13, 17.52], [19.79, 4.61, 17.25], [22.22, 2.17, 17.78], [18.22, 2.34, 17.86], [22.07, 4.88, 18.66], [18.16, 5.76, 18.9], [20.3, 2.7, 19.21], [20.34, 6.94, 19.52], [16.45, 2.8, 20.15], [23.12, 7.03, 20.42], [18.62, 3.95, 20.69], [21.37, 4.83, 21.11], [25.31, 7.3, 21.63], [18.16, 1.58, 22.07], [23.6, 5.04, 22.33], [20.32, 2.73, 22.69], [19.65, 5.15, 23.28], [23.12, 2.86, 23.6], [21.84, 6.29, 23.82], [24.63, 7.16, 24.16], [18.56, 3.11, 24.84], [21.37, 3.94, 25.23], [20.09, 7.41, 25.46], [23.57, 5.1, 25.76], [22.87, 7.52, 26.36], [19.62, 5.22, 26.68], [21.82, 2.13, 26.99], [17.87, 2.99, 27.37], [21.83, 5.28, 27.9], [4.76, 5.14, 0.73], [8.28, 4.44, 1.13], [3.26, 1.53, 1.25], [6.4, 5.65, 3.71], [8.2, 2.69, 3.98], [4.96, 2.04, 4.16], [3.21, 5.66, 4.41], [3.18, 3.22, 6.87], [4.94, 0.3, 7.13], [4.91, 6.16, 7.32], [6.67, 3.23, 7.57], [6.66, 0.8, 10.04], [4.9, 4.41, 10.3], [8.38, 3.72, 10.51], [3.43, 0.8, 10.72], [6.6, 4.9, 13.19], [8.4, 1.98, 13.6], [5.14, 1.37, 13.64], [3.36, 4.92, 13.91], [3.39, 2.51, 16.32], [4.78, 5.7, 16.76], [6.76, 2.49, 16.98], [6.69, 4.8, 19.49], [8.43, 1.24, 19.68], [4.92, 1.94, 19.87], [9.93, 4.84, 20.14], [9.89, 7.22, 22.55], [4.9, 3.61, 22.82], [8.16, 4.28, 23.02], [6.37, 7.2, 23.21], [9.88, 3.06, 25.74], [8.13, 5.97, 25.94], [11.38, 6.64, 26.13], [6.38, 3.04, 26.39], [11.49, 5.14, 0.73], [15.01, 4.44, 1.13], [9.99, 1.53, 1.25], [13.13, 5.65, 3.7], [14.93, 2.69, 3.98], [11.68, 2.05, 4.16], [9.94, 5.65, 4.4], [9.9, 3.22, 6.88], [11.67, 0.3, 7.13], [11.65, 6.16, 7.31], [13.4, 3.23, 7.55], [13.37, 0.8, 10.04], [11.63, 4.41, 10.28], [15.12, 3.74, 10.46], [10.14, 0.82, 10.72], [13.37, 4.92, 13.16], [15.05, 2.03, 13.45], [11.83, 1.29, 13.68], [10.13, 4.92, 13.83], [10.13, 2.48, 16.28], [15.05, 5.74, 16.64], [11.72, 5.76, 16.68], [13.47, 2.45, 16.99], [13.42, 4.85, 19.48], [15.11, 1.26, 19.48], [11.64, 1.96, 19.86], [16.67, 4.84, 20.12], [16.62, 7.22, 22.58], [11.64, 3.62, 22.84], [14.89, 4.27, 23.0], [13.11, 7.2, 23.25], [16.62, 3.05, 25.72], [14.87, 5.96, 25.94], [18.11, 6.64, 26.14], [13.12, 3.04, 26.39], [18.22, 5.14, 0.73], [21.74, 4.44, 1.13], [16.72, 1.53, 1.25], [19.86, 5.65, 3.7], [21.66, 2.69, 3.98], [18.41, 2.04, 4.16], [16.67, 5.66, 4.4], [16.63, 3.22, 6.87], [18.39, 0.3, 7.12], [18.37, 6.16, 7.32], [20.13, 3.23, 7.56], [20.11, 0.79, 10.01], [18.36, 4.41, 10.28], [21.84, 3.74, 10.47], [16.87, 0.81, 10.72], [20.1, 4.94, 13.16], [21.82, 2.02, 13.4], [18.58, 1.36, 13.59], [16.87, 4.9, 13.84], [16.81, 2.51, 16.3], [20.27, 2.57, 16.97], [18.46, 5.98, 16.56], [20.2, 4.89, 19.36], [21.88, 1.31, 19.63], [18.37, 1.95, 19.85], [23.31, 4.84, 20.11], [23.36, 7.22, 22.52], [18.37, 3.62, 22.8], [21.62, 4.28, 23.0], [19.86, 7.2, 23.26], [23.34, 3.06, 25.73], [21.6, 5.96, 25.94], [24.84, 6.65, 26.12], [19.84, 3.04, 26.38], [8.22, 6.03, 16.65]], "top_of_the_easiest_route_A": [[1.64, 0.7, 0.04], [6.51, 3.79, 0.26], [9.49, 5.94, 0.46], [11.15, 6.3, 28.29], [6.61, 3.23, 28.53], [6.54, 7.48, 28.91], [9.45, 7.44, 29.64], [9.53, 3.21, 29.77], [4.9, 4.57, 30.09], [7.65, 5.57, 30.31], [7.56, 2.6, 31.12], [8.37, 0.7, 0.04], [13.23, 3.79, 0.26], [16.22, 5.94, 0.46], [17.88, 6.3, 28.29], [13.34, 3.23, 28.53], [13.27, 7.48, 28.91], [16.18, 7.44, 29.64], [16.26, 3.21, 29.77], [11.63, 4.57, 30.09], [14.38, 5.57, 30.31], [14.29, 2.6, 31.12], [15.1, 0.7, 0.04], [19.96, 3.79, 0.26], [22.94, 5.94, 0.46], [24.6, 6.3, 28.29], [20.07, 3.23, 28.53], [20.0, 7.48, 28.91], [22.9, 7.44, 29.64], [22.98, 3.21, 29.77], [18.35, 4.57, 30.09], [21.11, 5.57, 30.31], [21.02, 2.6, 31.12], [6.44, 1.58, 0.52], [6.33, 5.41, 28.83], [8.05, 1.82, 29.11], [4.75, 2.41, 29.32], [9.6, 5.37, 29.49], [13.17, 1.58, 0.52], [13.06, 5.41, 28.83], [14.78, 1.82, 29.11], [11.48, 2.41, 29.32], [16.33, 5.37, 29.49], [19.9, 1.58, 0.52], [19.79, 5.41, 28.83], [21.51, 1.82, 29.11], [18.21, 2.41, 29.32], [23.06, 5.37, 29.49], [3.48, 3.58, 1.22], [6.7, 5.9, 1.57], [8.01, 2.43, 1.81], [5.22, 1.62, 2.13], [4.49, 5.59, 2.77], [8.44, 4.74, 3.16], [3.02, 1.32, 3.4], [6.27, 3.62, 3.8], [6.92, 1.18, 4.29], [3.46, 3.48, 4.69], [7.97, 6.56, 4.87], [5.15, 5.77, 5.27], [8.01, 3.16, 5.94], [5.21, 2.33, 6.3], [9.7, 5.45, 6.53], [3.02, 1.22, 6.91], [6.9, 5.29, 7.37], [6.95, 1.07, 7.82], [4.73, 4.15, 8.02], [8.65, 3.36, 8.41], [4.75, 0.78, 9.06], [5.21, 6.42, 9.42], [6.47, 3.04, 9.65], [9.72, 5.34, 10.05], [3.67, 2.9, 10.58], [6.91, 5.18, 10.94], [8.22, 1.76, 11.17], [5.4, 0.92, 11.54], [4.67, 5.08, 12.18], [8.66, 4.09, 12.55], [3.22, 0.64, 12.8], [6.46, 2.91, 13.02], [7.14, 0.53, 13.79], [3.55, 2.8, 14.0], [8.28, 5.69, 14.46], [5.36, 4.85, 14.63], [5.32, 2.14, 15.52], [8.1, 2.66, 15.41], [10.04, 4.62, 16.1], [6.71, 6.97, 16.06], [9.78, 6.89, 17.16], [6.7, 4.5, 17.28], [8.6, 1.61, 17.63], [4.62, 2.7, 17.92], [8.65, 4.94, 18.59], [4.72, 5.68, 19.13], [6.85, 2.62, 19.19], [6.85, 6.86, 19.43], [2.96, 2.76, 20.19], [9.64, 6.98, 20.47], [5.18, 3.85, 20.73], [7.92, 4.77, 21.07], [11.82, 7.24, 21.72], [4.68, 1.55, 22.08], [10.1, 5.01, 22.33], [6.86, 2.69, 22.7], [6.18, 5.13, 23.23], [9.64, 2.83, 23.6], [8.36, 6.25, 23.82], [11.15, 7.14, 24.19], [5.08, 3.1, 24.85], [7.9, 3.92, 25.22], [6.61, 7.4, 25.44], [10.09, 5.08, 25.77], [9.39, 7.51, 26.36], [6.15, 5.22, 26.67], [8.35, 2.13, 26.98], [4.41, 2.99, 27.36], [8.37, 5.27, 27.9], [10.21, 3.58, 1.22], [13.43, 5.9, 1.57], [14.74, 2.43, 1.81], [11.95, 1.62, 2.13], [11.21, 5.59, 2.77], [15.17, 4.75, 3.16], [9.75, 1.32, 3.4], [13.0, 3.62, 3.8], [13.66, 1.18, 4.29], [10.19, 3.48, 4.69], [14.7, 6.56, 4.87], [11.87, 5.78, 5.27], [14.73, 3.17, 5.94], [11.94, 2.33, 6.31], [16.43, 5.45, 6.52], [9.76, 1.22, 6.93], [13.62, 5.3, 7.38], [13.69, 1.08, 7.84], [11.45, 4.17, 8.03], [15.37, 3.39, 8.42], [11.5, 0.79, 9.09], [11.91, 6.47, 9.42], [13.17, 3.04, 9.68], [16.48, 5.34, 10.01], [10.4, 2.9, 10.57], [13.59, 5.22, 10.94], [14.99, 1.76, 11.04], [12.2, 0.88, 11.63], [11.43, 4.96, 12.23], [15.4, 4.39, 12.47], [9.97, 0.68, 12.81], [13.06, 3.04, 13.1], [14.32, 0.72, 14.69], [10.26, 2.8, 14.07], [14.96, 5.88, 14.4], [12.07, 5.3, 14.78], [12.01, 2.22, 15.59], [14.61, 3.45, 15.77], [16.85, 4.73, 15.92], [13.5, 6.87, 16.3], [16.42, 6.88, 17.05], [13.06, 4.62, 17.4], [15.12, 1.59, 17.5], [11.25, 2.68, 18.01], [15.29, 4.87, 18.54], [11.42, 5.73, 18.96], [13.55, 2.67, 19.25], [13.6, 6.89, 19.54], [9.63, 2.75, 20.19], [16.38, 6.97, 20.43], [11.84, 3.91, 20.72], [14.66, 4.76, 21.06], [18.55, 7.22, 21.7], [11.39, 1.57, 22.08], [16.83, 5.0, 22.29], [13.56, 2.71, 22.7], [12.91, 5.14, 23.24], [16.37, 2.85, 23.6], [15.1, 6.25, 23.82], [17.88, 7.12, 24.18], [11.81, 3.1, 24.85], [14.63, 3.92, 25.22], [13.34, 7.39, 25.44], [16.82, 5.08, 25.77], [16.12, 7.5, 26.36], [12.88, 5.22, 26.68], [15.08, 2.13, 26.98], [11.14, 2.99, 27.36], [15.1, 5.27, 27.9], [16.93, 3.58, 1.22], [20.16, 5.9, 1.57], [21.46, 2.43, 1.81], [18.68, 1.62, 2.13], [17.95, 5.59, 2.77], [21.9, 4.75, 3.16], [16.48, 1.33, 3.4], [19.72, 3.62, 3.8], [20.38, 1.18, 4.29], [16.92, 3.49, 4.69], [21.43, 6.56, 4.88], [18.61, 5.78, 5.27], [21.46, 3.18, 5.93], [18.66, 2.33, 6.3], [23.17, 5.45, 6.53], [16.47, 1.22, 6.92], [20.37, 5.3, 7.4], [20.4, 1.08, 7.81], [18.19, 4.18, 8.01], [22.11, 3.34, 8.41], [18.19, 0.77, 9.07], [18.67, 6.49, 9.43], [19.93, 3.07, 9.64], [23.19, 5.33, 10.01], [17.15, 2.92, 10.57], [20.4, 5.22, 10.94], [21.68, 1.77, 11.14], [18.88, 1.03, 11.5], [18.22, 5.0, 12.2], [22.12, 4.11, 12.57], [16.86, 0.5, 12.85], [19.93, 3.0, 13.07], [20.54, 0.5, 13.62], [17.02, 2.84, 13.93], [21.84, 5.98, 14.32], [18.93, 5.18, 14.7], [18.96, 1.99, 15.43], [21.62, 2.39, 15.37], [23.17, 4.49, 15.95], [20.07, 6.96, 16.1], [22.76, 7.01, 17.39], [19.93, 4.6, 17.23], [22.09, 1.61, 17.65], [18.28, 2.52, 17.98], [22.05, 4.82, 18.54], [18.14, 5.66, 18.84], [20.4, 2.67, 19.31], [20.29, 6.85, 19.49], [16.4, 2.76, 20.08], [23.08, 7.0, 20.45], [18.57, 3.92, 20.7], [21.36, 4.79, 21.06], [25.28, 7.29, 21.68], [18.12, 1.57, 22.12], [23.57, 5.01, 22.3], [20.3, 2.71, 22.68], [19.64, 5.13, 23.25], [23.1, 2.84, 23.59], [21.82, 6.26, 23.81], [24.6, 7.13, 24.18], [18.54, 3.1, 24.85], [21.36, 3.92, 25.21], [20.07, 7.39, 25.44], [23.55, 5.08, 25.76], [22.85, 7.51, 26.36], [19.61, 5.21, 26.67], [21.81, 2.13, 26.98], [17.87, 2.99, 27.36], [21.83, 5.27, 27.9], [4.77, 5.14, 0.74], [8.28, 4.44, 1.14], [3.26, 1.54, 1.25], [6.42, 5.66, 3.71], [8.22, 2.71, 3.98], [4.97, 2.06, 4.16], [3.23, 5.67, 4.41], [3.21, 3.25, 6.86], [4.97, 0.33, 7.12], [4.95, 6.19, 7.32], [6.7, 3.26, 7.55], [6.7, 0.83, 10.0], [4.95, 4.46, 10.26], [8.43, 3.8, 10.45], [3.46, 0.85, 10.69], [6.69, 4.99, 13.15], [8.37, 2.08, 13.37], [5.18, 1.38, 13.58], [3.49, 4.91, 13.82], [3.38, 2.38, 16.27], [8.25, 5.75, 16.56], [6.69, 2.38, 16.95], [6.7, 4.79, 19.46], [8.38, 1.21, 19.66], [4.9, 1.92, 19.84], [9.89, 4.81, 20.12], [9.85, 7.2, 22.57], [4.89, 3.58, 22.81], [8.14, 4.24, 23.02], [6.36, 7.18, 23.25], [9.87, 3.04, 25.74], [8.12, 5.95, 25.95], [11.37, 6.63, 26.14], [6.37, 3.03, 26.39], [11.5, 5.14, 0.74], [15.01, 4.44, 1.14], [9.99, 1.54, 1.25], [13.15, 5.66, 3.71], [14.94, 2.71, 3.99], [11.7, 2.06, 4.16], [9.95, 5.68, 4.41], [9.94, 3.25, 6.87], [11.71, 0.34, 7.14], [11.67, 6.19, 7.31], [13.44, 3.27, 7.58], [13.46, 0.86, 10.04], [11.67, 4.47, 10.29], [15.17, 3.76, 10.55], [10.22, 0.86, 10.71], [13.44, 4.97, 13.15], [15.82, 1.91, 15.23], [11.93, 1.57, 13.65], [10.21, 4.98, 13.86], [10.07, 2.49, 16.32], [14.98, 5.41, 16.53], [11.67, 6.02, 16.75], [13.28, 2.5, 17.1], [13.35, 4.85, 19.49], [15.11, 1.24, 19.6], [11.59, 1.89, 19.86], [16.6, 4.79, 20.08], [16.6, 7.18, 22.56], [11.6, 3.6, 22.83], [14.86, 4.25, 23.01], [13.1, 7.18, 23.26], [16.6, 3.04, 25.73], [14.85, 5.95, 25.95], [18.1, 6.63, 26.14], [13.1, 3.03, 26.39], [18.23, 5.14, 0.74], [21.74, 4.45, 1.14], [16.72, 1.54, 1.25], [19.88, 5.66, 3.71], [21.67, 2.71, 3.98], [18.42, 2.07, 4.16], [16.68, 5.67, 4.4], [16.65, 3.26, 6.88], [18.41, 0.34, 7.13], [18.41, 6.2, 7.31], [20.16, 3.27, 7.54], [20.13, 0.86, 9.98], [18.4, 4.47, 10.27], [21.9, 3.81, 10.44], [16.89, 0.88, 10.78], [20.15, 5.06, 13.13], [21.82, 2.07, 13.35], [18.64, 1.45, 13.57], [16.9, 4.93, 13.81], [21.62, 5.71, 16.56], [18.32, 5.93, 16.66], [20.05, 2.4, 16.93], [20.1, 4.76, 19.42], [21.83, 1.25, 19.69], [18.36, 1.91, 19.8], [23.3, 4.8, 20.13], [23.33, 7.2, 22.54], [18.33, 3.59, 22.82], [21.59, 4.26, 23.0], [19.83, 7.17, 23.26], [23.33, 3.04, 25.73], [21.58, 5.95, 25.94], [24.82, 6.63, 26.13], [19.83, 3.03, 26.39], [4.77, 5.79, 16.76]]}, "notes_on_the_results": {"doubts": ["For La in place of Hf, with one Hf vacancy, at the boundary: the two grains differ in potential, which draws its charge to one side, and which a real boundary's space charge would partly screen."]}, "run_times": ["search for forms and paths on the learned potential PET-MAD, 3 runs (239 to 359 atoms): 3 to 19,961 s each on 16 vCPUs (AMD EPYC, AMD EPYC 9755).", "r²SCAN relaxations of forms, paths and saddles in the DFT code, 136 runs (239 to 359 atoms): 2 to 501 s each on one H100.", "search for forms and paths on the learned potential PET-MAD, 24 runs (239 to 359 atoms): 2 to 13,161 s each on 8 vCPUs (AMD EPYC, AMD EPYC 9755, Intel Xeon).", "r²SCAN single point, with a search for lower electronic states, in the DFT code, 23 runs (239 to 359 atoms): 27 to 85 s each on one H100.", "HSE06 stresses of the perfect crystal, for its lattice, in the DFT code (12 atoms): 42 s on 16 vCPUs (AMD EPYC).", "HSE06 single point, with a search for lower electronic states, in the DFT code, 7 runs (239 to 359 atoms): 84 to 223 s each on one H100.", "r²SCAN electronic permittivity of the perfect crystal (12 atoms): 29 s on 16 vCPUs (AMD EPYC).", "DD-PBE0 stresses of the perfect crystal, for its lattice, in the DFT code (12 atoms): 34 s on 16 vCPUs (AMD EPYC).", "DD-PBE0 single point, with a search for lower electronic states, in the DFT code, 6 runs (239 to 359 atoms): 94 to 251 s each on one H100.", "PBEsol stresses of the perfect crystal, for its lattice, in the DFT code (12 atoms): 10 s on 16 vCPUs (AMD EPYC).", "PBEsol single point, with a search for lower electronic states, in the DFT code, 7 runs (239 to 360 atoms): 22 to 40 s each on one H100.", "r²SCAN single point, with a search for lower electronic states, in the DFT code, 2 runs (239 to 360 atoms): 28 to 55 s each on one H200.", "HSE06 single point, with a search for lower electronic states, in the DFT code, 2 runs (240 to 360 atoms): 86 to 177 s each on one H200.", "DD-PBE0 single point, with a search for lower electronic states, in the DFT code, 3 runs (239 to 360 atoms): 90 to 208 s each on one H200.", "r²SCAN band edges of the perfect crystal (12 atoms): 5 s on 16 vCPUs (AMD EPYC).", "HSE06 band edges of the perfect crystal (12 atoms): 14 s on 16 vCPUs (AMD EPYC).", "DD-PBE0 band edges of the perfect crystal (12 atoms): 16 s on 16 vCPUs (AMD EPYC).", "PBEsol band edges of the perfect crystal (12 atoms): 4 s on 16 vCPUs (AMD EPYC).", "r²SCAN relaxations of forms, paths and saddles in the DFT code, 49 runs (239 atoms): 110 to 3,281 s each on 16 vCPUs (AMD EPYC).", "PBEsol single point, with a search for lower electronic states, in the DFT code, 2 runs (239 to 240 atoms): 17 to 21 s each on one H200."]}